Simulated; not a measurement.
{"material": "amorphous Hf₀.₆Sc₀.₄O₁.₅₄N₀.₁₇ on GaN", "family": "amorphous insulators on GaN and silicon carbide", "design": {"channel": "GaN", "host": "Hf", "guest": "Sc", "share": 0.4, "nitrogen": 0.1}, "what": "one periodic stack of partly crystallised Hf₀.₆Sc₀.₄O₁.₅₄N₀.₁₇ and GaN(0001), with two interfaces", "formula": "Ga120Hf24Sc16H18N128O69", "method": "Quenched from the melt with the learned potential PET-MAD, and partly relaxed in r²SCAN with the channel's inner planes held. The barriers use this stack's line-up, HSE06 edges for the channel, and dielectric-dependent PBE0 edges for the vibrating glass. The channel is two mirrored halves, whose backs are capped with hydrogen and face each other across a gap.", "check_against_measurements": {"summary": "Barriers for holes were compared with 18 photoemission values from three groups, mostly of simple oxides on GaN. A change of insulator within one group's values was 0.63 eV off, against 1.03 eV for predicting no change, but among the metal oxides alone it was hardly better than predicting no change. Barriers for electrons failed the same check (1.6 eV off, no better than no change), and oxynitrides, the interface's own dipole and the other properties are unchecked.", "properties": {"barrier for holes": {"bar": "missed, with an error in a change of 0.63 eV, where 0.5 was allowed and predicting no change gives 1.03", "least_change_taken_as_resolved": "0.65 eV"}}, "failed": {"barrier for electrons": "an error in a change of 1.63 eV, against a bar of 0.50 and 1.60 for predicting no change"}}, "known_limit": "Against 12 measured cases on GaN and SiC, ten of this method's conduction edges were within about 0.8 eV, as often high as low. MgO's was about 3 eV too low, and that of an oxide of Al and Ti 1.5 eV too high. So a change in the barrier for electrons between insulators was no better than predicting none.", "caveats": ["By our own rule, a cell is partly crystallised if its cations' strongest Bragg peak is over half a perfect crystal's. Glassy ones have 0.15 to 0.4 of it, and some lie between.", "The hybrid's gaps of these glasses can miss those of real films by about 2 eV either way. Silica's is 9.9 eV against a measured 8.9 (Afanas'ev and Stesmans, 2000), and MgO's barriers on GaN are 2.3 eV for holes and 0.1 for electrons, against a measured 1.2 and 2.8 (Supardan and colleagues, 2019)."], "against_photoemission": "This very pair wasn't compared. In the check's HfO₂ on GaN, the barrier for holes is 0.31 eV above the median of 2 series of measurements (whose values span 1.3 eV). Nitrogen moves the valence edge, and this design may miss by another amount.", "quench_ps": 13.8, "partly_crystallised": true, "strongest_bragg_peak_of_the_cations": 0.588, "barriers_ev": {"electrons": 1.444, "holes": 0.483}, "r2scan_gap_at_one_k_point_ev": 2.268, "largest_force_left_ev_angstrom": 0.087, "structure_from_learned_potential": {"lattice_angstrom": [[9.567, 5.524, 0.0], [-9.567, 5.524, 0.0], [0.0, 0.0, 44.417]], "sites_fractional": [["Ga", 0.0001, 0.505, 0.6322], ["Ga", 0.1691, 0.836, 0.629], ["Ga", 0.0023, 0.0049, 0.632], ["Ga", 0.1646, 0.3375, 0.6308], ["Ga", 0.3332, 0.6659, 0.6328], ["Ga", 0.3316, 0.169, 0.6307], ["Ga", 0.5028, 0.5002, 0.631], ["Ga", 0.6674, 0.8353, 0.6328], ["Ga", 0.4973, 0.0038, 0.6323], ["Ga", 0.6691, 0.3353, 0.6303], ["Ga", 0.8344, 0.6699, 0.6323], ["Ga", 0.8311, 0.1672, 0.6315], ["N", 0.1689, 0.6672, 0.617], ["N", 0.3343, 0.0037, 0.6163], ["N", 0.166, 0.1714, 0.6167], ["N", 0.3353, 0.5011, 0.6173], ["N", 0.4992, 0.8361, 0.6191], ["N", 0.5007, 0.3333, 0.6171], ["N", 0.6688, 0.6703, 0.6174], ["N", 0.8326, 0.0007, 0.6177], ["N", 0.6649, 0.1663, 0.6169], ["N", 0.8351, 0.5041, 0.6171], ["N", 0.0001, 0.8367, 0.6176], ["N", 0.9964, 0.3362, 0.6177], ["Ga", 0.1671, 0.6661, 0.5731], ["Ga", 0.3341, 0.0008, 0.5727], ["Ga", 0.1664, 0.1671, 0.573], ["Ga", 0.3338, 0.5002, 0.5733], ["Ga", 0.4999, 0.8337, 0.574], ["Ga", 0.5, 0.3334, 0.573], ["Ga", 0.6674, 0.6675, 0.5734], ["Ga", 0.8331, 0.9998, 0.5735], ["Ga", 0.6663, 0.1663, 0.5731], ["Ga", 0.8341, 0.5009, 0.5732], ["Ga", 0.9994, 0.8337, 0.5733], ["Ga", 0.9992, 0.3337, 0.5734], ["N", 0.0, 0.5, 0.5588], ["N", 0.1667, 0.8333, 0.5588], ["N", 0.0, 0.0, 0.5588], ["N", 0.1667, 0.3333, 0.5588], ["N", 0.3333, 0.6667, 0.5588], ["N", 0.3333, 0.1667, 0.5588], ["N", 0.5, 0.5, 0.5588], ["N", 0.6667, 0.8333, 0.5588], ["N", 0.5, 0.0, 0.5588], ["N", 0.6667, 0.3333, 0.5588], ["N", 0.8333, 0.6667, 0.5588], ["N", 0.8333, 0.1667, 0.5588], ["Ga", 0.0, 0.5, 0.5147], ["Ga", 0.1667, 0.8333, 0.5147], ["Ga", 0.0, 0.0, 0.5147], ["Ga", 0.1667, 0.3333, 0.5147], ["Ga", 0.3333, 0.6667, 0.5147], ["Ga", 0.3333, 0.1667, 0.5147], ["Ga", 0.5, 0.5, 0.5147], ["Ga", 0.6667, 0.8333, 0.5147], ["Ga", 0.5, 0.0, 0.5147], ["Ga", 0.6667, 0.3333, 0.5147], ["Ga", 0.8333, 0.6667, 0.5147], ["Ga", 0.8333, 0.1667, 0.5147], ["N", 0.1667, 0.6667, 0.5003], ["N", 0.3333, 1.0, 0.5003], ["N", 0.1667, 0.1667, 0.5003], ["N", 0.3333, 0.5, 0.5003], ["N", 0.5, 0.8333, 0.5003], ["N", 0.5, 0.3333, 0.5003], ["N", 0.6667, 0.6667, 0.5003], ["N", 0.8333, 1.0, 0.5003], ["N", 0.6667, 0.1667, 0.5003], ["N", 0.8333, 0.5, 0.5003], ["N", 0.0, 0.8333, 0.5003], ["N", 1.0, 0.3333, 0.5003], ["Ga", 0.1667, 0.6667, 0.4563], ["Ga", 0.3333, 1.0, 0.4563], ["Ga", 0.1667, 0.1667, 0.4563], ["Ga", 0.3333, 0.5, 0.4563], ["Ga", 0.5, 0.8333, 0.4563], ["Ga", 0.5, 0.3333, 0.4563], ["Ga", 0.6667, 0.6667, 0.4563], ["Ga", 0.8333, 1.0, 0.4563], ["Ga", 0.6667, 0.1667, 0.4563], ["Ga", 0.8333, 0.5, 0.4563], ["Ga", 0.0, 0.8333, 0.4563], ["Ga", 1.0, 0.3333, 0.4563], ["N", 0.0, 0.5, 0.4419], ["N", 0.1667, 0.8333, 0.4419], ["N", 0.0, 0.0, 0.4419], ["N", 0.1667, 0.3333, 0.4419], ["N", 0.3333, 0.6667, 0.4419], ["N", 0.3333, 0.1667, 0.4419], ["N", 0.5, 0.5, 0.4419], ["N", 0.6667, 0.8333, 0.4419], ["N", 0.5, 0.0, 0.4419], ["N", 0.6667, 0.3333, 0.4419], ["N", 0.8333, 0.6667, 0.4419], ["N", 0.8333, 0.1667, 0.4419], ["Ga", 0.0, 0.5, 0.3978], ["Ga", 0.1667, 0.8333, 0.3978], ["Ga", 0.0, 0.0, 0.3978], ["Ga", 0.1667, 0.3333, 0.3978], ["Ga", 0.3333, 0.6667, 0.3978], ["Ga", 0.3333, 0.1667, 0.3978], ["Ga", 0.5, 0.5, 0.3978], ["Ga", 0.6667, 0.8333, 0.3978], ["Ga", 0.5, 0.0, 0.3978], ["Ga", 0.6667, 0.3333, 0.3978], ["Ga", 0.8333, 0.6667, 0.3978], ["Ga", 0.8333, 0.1667, 0.3978], ["N", 0.1667, 0.6667, 0.3834], ["N", 0.3333, 1.0, 0.3834], ["N", 0.1667, 0.1667, 0.3834], ["N", 0.3333, 0.5, 0.3834], ["N", 0.5, 0.8333, 0.3834], ["N", 0.5, 0.3333, 0.3834], ["N", 0.6667, 0.6667, 0.3834], ["N", 0.8333, 1.0, 0.3834], ["N", 0.6667, 0.1667, 0.3834], ["N", 0.8333, 0.5, 0.3834], ["N", 0.0, 0.8333, 0.3834], ["N", 1.0, 0.3333, 0.3834], ["H", 0.3333, 1.0, 0.3604], ["H", 0.1667, 0.1667, 0.3604], ["H", 0.3333, 0.5, 0.3604], ["H", 0.5, 0.8333, 0.3604], ["H", 0.6667, 0.6667, 0.3604], ["H", 0.6667, 0.1667, 0.3604], ["H", 0.8333, 0.5, 0.3604], ["H", 0.0, 0.8333, 0.3604], ["H", 1.0, 0.3333, 0.3604], ["Ga", 0.0043, 0.4952, 0.9971], ["Ga", 0.1698, 0.8301, 0.0018], ["Ga", 0.0017, 0.9996, 0.9992], ["Ga", 0.1645, 0.3276, 0.0006], ["Ga", 0.3326, 0.6643, 0.0004], ["Ga", 0.3298, 0.1588, 0.9989], ["Ga", 0.5, 0.4973, 0.0082], ["Ga", 0.6685, 0.8309, 0.0003], ["Ga", 0.4998, 0.995, 0.0002], ["Ga", 0.6719, 0.3355, 0.9979], ["Ga", 0.841, 0.665, 0.9991], ["Ga", 0.8325, 0.1638, 0.9991], ["N", 0.1665, 0.6608, 0.015], ["N", 0.3357, 0.999, 0.0151], ["N", 0.1683, 0.1642, 0.0146], ["N", 0.3323, 0.4964, 0.015], ["N", 0.501, 0.8284, 0.0149], ["N", 0.4999, 0.3285, 0.0128], ["N", 0.6707, 0.6633, 0.0141], ["N", 0.8338, 0.998, 0.0141], ["N", 0.6648, 0.1658, 0.0135], ["N", 0.8381, 0.4982, 0.0139], ["N", 0.0018, 0.8337, 0.0142], ["N", 0.0001, 0.3291, 0.0144], ["Ga", 0.1658, 0.6651, 0.0585], ["Ga", 0.3339, 0.9998, 0.0586], ["Ga", 0.1667, 0.1661, 0.0584], ["Ga", 0.3312, 0.4996, 0.0595], ["Ga", 0.5, 0.8329, 0.0585], ["Ga", 0.5002, 0.3301, 0.0587], ["Ga", 0.6695, 0.6685, 0.0592], ["Ga", 0.8341, 0.0008, 0.0581], ["Ga", 0.6667, 0.1666, 0.0578], ["Ga", 0.8347, 0.4997, 0.0577], ["Ga", 0.0004, 0.8339, 0.0582], ["Ga", 0.9995, 0.3332, 0.0581], ["N", 0.0, 0.5, 0.0729], ["N", 0.1667, 0.8333, 0.0729], ["N", 0.0, 0.0, 0.0729], ["N", 0.1667, 0.3333, 0.0729], ["N", 0.3333, 0.6667, 0.0729], ["N", 0.3333, 0.1667, 0.0729], ["N", 0.5, 0.5, 0.0729], ["N", 0.6667, 0.8333, 0.0729], ["N", 0.5, 0.0, 0.0729], ["N", 0.6667, 0.3333, 0.0729], ["N", 0.8333, 0.6667, 0.0729], ["N", 0.8333, 0.1667, 0.0729], ["Ga", 0.0, 0.5, 0.1169], ["Ga", 0.1667, 0.8333, 0.1169], ["Ga", 0.0, 0.0, 0.1169], ["Ga", 0.1667, 0.3333, 0.1169], ["Ga", 0.3333, 0.6667, 0.1169], ["Ga", 0.3333, 0.1667, 0.1169], ["Ga", 0.5, 0.5, 0.1169], ["Ga", 0.6667, 0.8333, 0.1169], ["Ga", 0.5, 0.0, 0.1169], ["Ga", 0.6667, 0.3333, 0.1169], ["Ga", 0.8333, 0.6667, 0.1169], ["Ga", 0.8333, 0.1667, 0.1169], ["N", 0.1667, 0.6667, 0.1314], ["N", 0.3333, 1.0, 0.1314], ["N", 0.1667, 0.1667, 0.1314], ["N", 0.3333, 0.5, 0.1314], ["N", 0.5, 0.8333, 0.1314], ["N", 0.5, 0.3333, 0.1314], ["N", 0.6667, 0.6667, 0.1314], ["N", 0.8333, 1.0, 0.1314], ["N", 0.6667, 0.1667, 0.1314], ["N", 0.8333, 0.5, 0.1314], ["N", 0.0, 0.8333, 0.1314], ["N", 1.0, 0.3333, 0.1314], ["Ga", 0.1667, 0.6667, 0.1754], ["Ga", 0.3333, 1.0, 0.1754], ["Ga", 0.1667, 0.1667, 0.1754], ["Ga", 0.3333, 0.5, 0.1754], ["Ga", 0.5, 0.8333, 0.1754], ["Ga", 0.5, 0.3333, 0.1754], ["Ga", 0.6667, 0.6667, 0.1754], ["Ga", 0.8333, 1.0, 0.1754], ["Ga", 0.6667, 0.1667, 0.1754], ["Ga", 0.8333, 0.5, 0.1754], ["Ga", 0.0, 0.8333, 0.1754], ["Ga", 1.0, 0.3333, 0.1754], ["N", 0.0, 0.5, 0.1898], ["N", 0.1667, 0.8333, 0.1898], ["N", 0.0, 0.0, 0.1898], ["N", 0.1667, 0.3333, 0.1898], ["N", 0.3333, 0.6667, 0.1898], ["N", 0.3333, 0.1667, 0.1898], ["N", 0.5, 0.5, 0.1898], ["N", 0.6667, 0.8333, 0.1898], ["N", 0.5, 0.0, 0.1898], ["N", 0.6667, 0.3333, 0.1898], ["N", 0.8333, 0.6667, 0.1898], ["N", 0.8333, 0.1667, 0.1898], ["Ga", 0.0, 0.5, 0.2339], ["Ga", 0.1667, 0.8333, 0.2339], ["Ga", 0.0, 0.0, 0.2339], ["Ga", 0.1667, 0.3333, 0.2339], ["Ga", 0.3333, 0.6667, 0.2339], ["Ga", 0.3333, 0.1667, 0.2339], ["Ga", 0.5, 0.5, 0.2339], ["Ga", 0.6667, 0.8333, 0.2339], ["Ga", 0.5, 0.0, 0.2339], ["Ga", 0.6667, 0.3333, 0.2339], ["Ga", 0.8333, 0.6667, 0.2339], ["Ga", 0.8333, 0.1667, 0.2339], ["N", 0.1667, 0.6667, 0.2483], ["N", 0.3333, 1.0, 0.2483], ["N", 0.1667, 0.1667, 0.2483], ["N", 0.3333, 0.5, 0.2483], ["N", 0.5, 0.8333, 0.2483], ["N", 0.5, 0.3333, 0.2483], ["N", 0.6667, 0.6667, 0.2483], ["N", 0.8333, 1.0, 0.2483], ["N", 0.6667, 0.1667, 0.2483], ["N", 0.8333, 0.5, 0.2483], ["N", 0.0, 0.8333, 0.2483], ["N", 1.0, 0.3333, 0.2483], ["H", 0.3333, 1.0, 0.2713], ["H", 0.1667, 0.1667, 0.2713], ["H", 0.3333, 0.5, 0.2713], ["H", 0.5, 0.8333, 0.2713], ["H", 0.6667, 0.6667, 0.2713], ["H", 0.6667, 0.1667, 0.2713], ["H", 0.8333, 0.5, 0.2713], ["H", 0.0, 0.8333, 0.2713], ["H", 1.0, 0.3333, 0.2713], ["O", 0.8656, 0.5984, 0.7305], ["O", 0.1445, 0.6162, 0.9023], ["Hf", 0.51, 0.659, 0.6975], ["O", 0.9695, 0.7781, 0.8518], ["Sc", 0.706, 0.5358, 0.9269], ["O", 0.0005, 0.395, 0.7342], ["O", 0.2455, 0.9359, 0.8409], ["Hf", 0.1259, 0.9708, 0.8738], ["O", 0.3077, 0.1595, 0.672], ["O", 0.5527, 0.1326, 0.8473], ["Sc", 0.3856, 0.4506, 0.8701], ["N", 0.5881, 0.5674, 0.7309], ["O", 0.12, 0.8526, 0.9076], ["O", 0.1084, 0.8873, 0.7222], ["Sc", 0.5055, 0.2467, 0.881], ["O", 0.1903, 0.3447, 0.8435], ["O", 0.5144, 0.9387, 0.7853], ["O", 0.631, 0.3015, 0.7278], ["N", 0.018, 0.4875, 0.9546], ["Hf", 0.4202, 0.0224, 0.8122], ["Hf", 0.461, 0.2245, 0.7548], ["O", 0.6555, 0.2061, 0.9021], ["O", 0.2268, 0.3496, 0.903], ["Sc", 0.3145, 0.9688, 0.9324], ["Hf", 0.9155, 0.9575, 0.8104], ["O", 0.4164, 0.2996, 0.8437], ["Hf", 0.6218, 0.0299, 0.8777], ["O", 0.666, 0.822, 0.9589], ["O", 0.0707, 0.0767, 0.8394], ["Hf", 0.6566, 0.1683, 0.6971], ["O", 0.5392, 0.4289, 0.8978], ["O", 0.8565, 0.6704, 0.9576], ["O", 0.8469, 0.6585, 0.6743], ["O", 0.8234, 0.0413, 0.7858], ["Hf", 0.41, 0.5415, 0.7608], ["O", 0.8191, 0.174, 0.9583], ["O", 0.1809, 0.8186, 0.9611], ["Hf", 0.1516, 0.4941, 0.7012], ["O", 0.7654, 0.726, 0.9052], ["N", 0.1861, 0.3784, 0.7827], ["Sc", 0.8421, 0.005, 0.6986], ["O", 0.5818, 0.5719, 0.8398], ["O", 0.6185, 0.7189, 0.7828], ["O", 0.7177, 0.0687, 0.7275], ["Hf", 0.1734, 0.173, 0.9312], ["O", 0.0444, 0.5799, 0.7921], ["Hf", 0.8253, 0.3194, 0.9329], ["O", 0.1787, 0.3291, 0.9587], ["O", 0.337, 0.6386, 0.6745], ["Sc", 0.1703, 0.1984, 0.696], ["O", 0.8018, 0.147, 0.6731], ["Sc", 0.7663, 0.6988, 0.8621], ["Sc", 0.5421, 0.7392, 0.8234], ["Hf", 0.1746, 0.5037, 0.8154], ["O", 0.3072, 0.1344, 0.9573], ["O", 0.8575, 0.2926, 0.784], ["O", 0.7491, 0.8411, 0.8385], ["Sc", 0.8387, 0.9121, 0.9273], ["O", 0.3042, 0.1203, 0.8983], ["O", 0.9805, 0.3861, 0.839], ["Hf", 0.7652, 0.6854, 0.7566], ["O", 0.6831, 0.9341, 0.9078], ["N", 0.8087, 0.125, 0.8531], ["O", 0.1486, 0.3441, 0.6727], ["Hf", 0.7733, 0.2552, 0.8255], ["N", 0.4809, 0.758, 0.7351], ["O", 0.4876, 0.0325, 0.6748], ["O", 0.4097, 0.0141, 0.7372], ["O", 0.4905, 0.8706, 0.8457], ["Hf", 0.1904, 0.4911, 0.9303], ["O", 0.1779, 0.6776, 0.7242], ["Hf", 0.6571, 0.9162, 0.7575], ["O", 0.7458, 0.4133, 0.8438], ["Sc", 0.0278, 0.6752, 0.9351], ["O", 0.7466, 0.5238, 0.7848], ["O", 0.8569, 0.5178, 0.9067], ["O", 0.0057, 0.0306, 0.6733], ["O", 0.3067, 0.4752, 0.7223], ["O", 0.3401, 0.6448, 0.9587], ["Hf", 0.3373, 0.8014, 0.7532], ["O", 0.6872, 0.338, 0.6719], ["Hf", 0.0779, 0.7575, 0.8144], ["O", 0.1793, 0.8416, 0.6704], ["Hf", 0.5025, 0.8186, 0.9341], ["N", 0.9611, 0.8233, 0.7876], ["O", 0.0267, 0.538, 0.6743], ["Hf", 0.0117, 0.2145, 0.8694], ["N", 0.4198, 0.9022, 0.9023], ["Sc", 0.3005, 0.0077, 0.6977], ["O", 0.2376, 0.8597, 0.7852], ["O", 0.3379, 0.6564, 0.7867], ["Hf", 0.0259, 0.7067, 0.6984], ["Hf", 0.3217, 0.7348, 0.8739], ["O", 0.2879, 0.1671, 0.7307], ["O", 0.4742, 0.9573, 0.9596], ["Hf", 0.5971, 0.4185, 0.8158], ["Sc", 0.143, 0.9808, 0.7622], ["O", 0.394, 0.6382, 0.903], ["O", 0.5318, 0.5105, 0.6723], ["N", 0.018, 0.0628, 0.8983], ["O", 0.6653, 0.8277, 0.6754], ["Sc", 0.677, 0.4891, 0.6984], ["O", 0.3556, 0.5984, 0.8443], ["O", 0.077, 0.1073, 0.7811], ["O", 0.6911, 0.3694, 0.9563], ["O", 0.7927, 0.8648, 0.7355], ["Sc", 0.9774, 0.5068, 0.8728], ["Sc", 0.897, 0.4699, 0.762], ["O", 0.006, 0.0221, 0.9577], ["O", 0.0101, 0.1537, 0.724], ["O", 0.3173, 0.1115, 0.79], ["O", 0.4449, 0.3849, 0.7817], ["Sc", 0.2397, 0.2456, 0.8084], ["Hf", 0.9947, 0.2344, 0.763], ["O", 0.579, 0.2291, 0.7954], ["O", 0.1451, 0.6545, 0.8455], ["O", 0.9765, 0.3416, 0.8997]]}, "structure_after_r2scan": {"lattice_angstrom": [[9.567, 5.524, 0.0], [-9.567, 5.524, 0.0], [0.0, 0.0, 44.417]], "sites_fractional": [["Ga", 0.0016, 0.5058, 0.6324], ["Ga", 0.1702, 0.8365, 0.6292], ["Ga", 0.0032, 0.0051, 0.6321], ["Ga", 0.166, 0.3375, 0.6311], ["Ga", 0.3346, 0.6663, 0.6329], ["Ga", 0.3326, 0.169, 0.6309], ["Ga", 0.5042, 0.501, 0.6312], ["Ga", 0.6684, 0.8355, 0.6327], ["Ga", 0.4987, 0.0044, 0.6326], ["Ga", 0.6704, 0.3359, 0.6305], ["Ga", 0.8356, 0.6698, 0.6324], ["Ga", 0.8324, 0.1679, 0.6316], ["N", 0.1704, 0.668, 0.617], ["N", 0.3356, 0.0042, 0.6164], ["N", 0.1672, 0.1717, 0.6167], ["N", 0.3364, 0.5013, 0.6173], ["N", 0.5004, 0.8367, 0.619], ["N", 0.5019, 0.3338, 0.6172], ["N", 0.6702, 0.6708, 0.6173], ["N", 0.8339, 0.0015, 0.6176], ["N", 0.666, 0.1668, 0.6169], ["N", 0.8364, 0.5043, 0.6171], ["N", 0.0013, 0.8371, 0.6175], ["N", 0.9981, 0.337, 0.6178], ["Ga", 0.1674, 0.6663, 0.5733], ["Ga", 0.3343, 0.001, 0.5729], ["Ga", 0.1665, 0.1673, 0.5732], ["Ga", 0.3339, 0.5002, 0.5735], ["Ga", 0.5, 0.8339, 0.5742], ["Ga", 0.5001, 0.3334, 0.5733], ["Ga", 0.6676, 0.6676, 0.5735], ["Ga", 0.8333, 0.9999, 0.5737], ["Ga", 0.6663, 0.1663, 0.5732], ["Ga", 0.8342, 0.5009, 0.5733], ["Ga", 0.9995, 0.8338, 0.5735], ["Ga", 0.9995, 0.3339, 0.5736], ["N", 0.0, 0.5, 0.5588], ["N", 0.1667, 0.8333, 0.5588], ["N", 0.0, 0.0, 0.5588], ["N", 0.1667, 0.3333, 0.5588], ["N", 0.3333, 0.6667, 0.5588], ["N", 0.3333, 0.1667, 0.5588], ["N", 0.5, 0.5, 0.5588], ["N", 0.6667, 0.8333, 0.5588], ["N", 0.5, 0.0, 0.5588], ["N", 0.6667, 0.3333, 0.5588], ["N", 0.8333, 0.6667, 0.5588], ["N", 0.8333, 0.1667, 0.5588], ["Ga", 0.0, 0.5, 0.5147], ["Ga", 0.1667, 0.8333, 0.5147], ["Ga", 0.0, 0.0, 0.5147], ["Ga", 0.1667, 0.3333, 0.5147], ["Ga", 0.3333, 0.6667, 0.5147], ["Ga", 0.3333, 0.1667, 0.5147], ["Ga", 0.5, 0.5, 0.5147], ["Ga", 0.6667, 0.8333, 0.5147], ["Ga", 0.5, 0.0, 0.5147], ["Ga", 0.6667, 0.3333, 0.5147], ["Ga", 0.8333, 0.6667, 0.5147], ["Ga", 0.8333, 0.1667, 0.5147], ["N", 0.1667, 0.6667, 0.5003], ["N", 0.3333, 1.0, 0.5003], ["N", 0.1667, 0.1667, 0.5003], ["N", 0.3333, 0.5, 0.5003], ["N", 0.5, 0.8333, 0.5003], ["N", 0.5, 0.3333, 0.5003], ["N", 0.6667, 0.6667, 0.5003], ["N", 0.8333, 1.0, 0.5003], ["N", 0.6667, 0.1667, 0.5003], ["N", 0.8333, 0.5, 0.5003], ["N", 0.0, 0.8333, 0.5003], ["N", 1.0, 0.3333, 0.5003], ["Ga", 0.1667, 0.6667, 0.4563], ["Ga", 0.3333, 1.0, 0.4563], ["Ga", 0.1667, 0.1667, 0.4563], ["Ga", 0.3333, 0.5, 0.4563], ["Ga", 0.5, 0.8333, 0.4563], ["Ga", 0.5, 0.3333, 0.4563], ["Ga", 0.6667, 0.6667, 0.4563], ["Ga", 0.8333, 1.0, 0.4563], ["Ga", 0.6667, 0.1667, 0.4563], ["Ga", 0.8333, 0.5, 0.4563], ["Ga", 0.0, 0.8333, 0.4563], ["Ga", 1.0, 0.3333, 0.4563], ["N", 0.0, 0.5, 0.4419], ["N", 0.1667, 0.8333, 0.4419], ["N", 0.0, 0.0, 0.4419], ["N", 0.1667, 0.3333, 0.4419], ["N", 0.3333, 0.6667, 0.4419], ["N", 0.3333, 0.1667, 0.4419], ["N", 0.5, 0.5, 0.4419], ["N", 0.6667, 0.8333, 0.4419], ["N", 0.5, 0.0, 0.4419], ["N", 0.6667, 0.3333, 0.4419], ["N", 0.8333, 0.6667, 0.4419], ["N", 0.8333, 0.1667, 0.4419], ["Ga", 0.0, 0.5, 0.3978], ["Ga", 0.1667, 0.8333, 0.3978], ["Ga", 0.0, 0.0, 0.3978], ["Ga", 0.1667, 0.3333, 0.3978], ["Ga", 0.3333, 0.6667, 0.3978], ["Ga", 0.3333, 0.1667, 0.3978], ["Ga", 0.5, 0.5, 0.3978], ["Ga", 0.6667, 0.8333, 0.3978], ["Ga", 0.5, 0.0, 0.3978], ["Ga", 0.6667, 0.3333, 0.3978], ["Ga", 0.8333, 0.6667, 0.3978], ["Ga", 0.8333, 0.1667, 0.3978], ["N", 0.1667, 0.6667, 0.3834], ["N", 0.3333, 1.0, 0.3834], ["N", 0.1667, 0.1667, 0.3834], ["N", 0.3333, 0.5, 0.3834], ["N", 0.5, 0.8333, 0.3834], ["N", 0.5, 0.3333, 0.3834], ["N", 0.6667, 0.6667, 0.3834], ["N", 0.8333, 1.0, 0.3834], ["N", 0.6667, 0.1667, 0.3834], ["N", 0.8333, 0.5, 0.3834], ["N", 0.0, 0.8333, 0.3834], ["N", 1.0, 0.3333, 0.3834], ["H", 0.3333, 1.0, 0.3604], ["H", 0.1667, 0.1667, 0.3604], ["H", 0.3333, 0.5, 0.3604], ["H", 0.5, 0.8333, 0.3604], ["H", 0.6667, 0.6667, 0.3604], ["H", 0.6667, 0.1667, 0.3604], ["H", 0.8333, 0.5, 0.3604], ["H", 0.0, 0.8333, 0.3604], ["H", 1.0, 0.3333, 0.3604], ["Ga", 0.0014, 0.4956, 0.9971], ["Ga", 0.1672, 0.8302, 0.0014], ["Ga", 0.999, 0.9999, 0.999], ["Ga", 0.162, 0.328, 0.0006], ["Ga", 0.3301, 0.6645, 0.0004], ["Ga", 0.3269, 0.1593, 0.9987], ["Ga", 0.4979, 0.498, 0.008], ["Ga", 0.6656, 0.8315, 0.0001], ["Ga", 0.4971, 0.9956, 0.9999], ["Ga", 0.6692, 0.3365, 0.998], ["Ga", 0.8384, 0.6654, 0.9988], ["Ga", 0.8302, 0.1644, 0.9988], ["N", 0.1648, 0.6618, 0.015], ["N", 0.3331, 0.9992, 0.0149], ["N", 0.1657, 0.1645, 0.0147], ["N", 0.3302, 0.4968, 0.015], ["N", 0.4986, 0.829, 0.0149], ["N", 0.4973, 0.3288, 0.013], ["N", 0.6687, 0.6643, 0.0141], ["N", 0.8315, 0.9984, 0.014], ["N", 0.6628, 0.1664, 0.0134], ["N", 0.8357, 0.4989, 0.014], ["N", 0.9998, 0.8341, 0.0142], ["N", 0.9976, 0.3292, 0.0144], ["Ga", 0.1655, 0.6653, 0.0583], ["Ga", 0.3335, 0.9998, 0.0584], ["Ga", 0.1663, 0.166, 0.0582], ["Ga", 0.3308, 0.4997, 0.0594], ["Ga", 0.4997, 0.8331, 0.0584], ["Ga", 0.4999, 0.3301, 0.0585], ["Ga", 0.6695, 0.6686, 0.0589], ["Ga", 0.8338, 0.0009, 0.0579], ["Ga", 0.6664, 0.1666, 0.0576], ["Ga", 0.8346, 0.5, 0.0576], ["Ga", 0.0001, 0.8339, 0.058], ["Ga", 0.999, 0.3332, 0.0579], ["N", 0.0, 0.5, 0.0729], ["N", 0.1667, 0.8333, 0.0729], ["N", 0.0, 0.0, 0.0729], ["N", 0.1667, 0.3333, 0.0729], ["N", 0.3333, 0.6667, 0.0729], ["N", 0.3333, 0.1667, 0.0729], ["N", 0.5, 0.5, 0.0729], ["N", 0.6667, 0.8333, 0.0729], ["N", 0.5, 0.0, 0.0729], ["N", 0.6667, 0.3333, 0.0729], ["N", 0.8333, 0.6667, 0.0729], ["N", 0.8333, 0.1667, 0.0729], ["Ga", 0.0, 0.5, 0.1169], ["Ga", 0.1667, 0.8333, 0.1169], ["Ga", 0.0, 0.0, 0.1169], ["Ga", 0.1667, 0.3333, 0.1169], ["Ga", 0.3333, 0.6667, 0.1169], ["Ga", 0.3333, 0.1667, 0.1169], ["Ga", 0.5, 0.5, 0.1169], ["Ga", 0.6667, 0.8333, 0.1169], ["Ga", 0.5, 0.0, 0.1169], ["Ga", 0.6667, 0.3333, 0.1169], ["Ga", 0.8333, 0.6667, 0.1169], ["Ga", 0.8333, 0.1667, 0.1169], ["N", 0.1667, 0.6667, 0.1314], ["N", 0.3333, 1.0, 0.1314], ["N", 0.1667, 0.1667, 0.1314], ["N", 0.3333, 0.5, 0.1314], ["N", 0.5, 0.8333, 0.1314], ["N", 0.5, 0.3333, 0.1314], ["N", 0.6667, 0.6667, 0.1314], ["N", 0.8333, 1.0, 0.1314], ["N", 0.6667, 0.1667, 0.1314], ["N", 0.8333, 0.5, 0.1314], ["N", 0.0, 0.8333, 0.1314], ["N", 1.0, 0.3333, 0.1314], ["Ga", 0.1667, 0.6667, 0.1754], ["Ga", 0.3333, 1.0, 0.1754], ["Ga", 0.1667, 0.1667, 0.1754], ["Ga", 0.3333, 0.5, 0.1754], ["Ga", 0.5, 0.8333, 0.1754], ["Ga", 0.5, 0.3333, 0.1754], ["Ga", 0.6667, 0.6667, 0.1754], ["Ga", 0.8333, 1.0, 0.1754], ["Ga", 0.6667, 0.1667, 0.1754], ["Ga", 0.8333, 0.5, 0.1754], ["Ga", 0.0, 0.8333, 0.1754], ["Ga", 1.0, 0.3333, 0.1754], ["N", 0.0, 0.5, 0.1898], ["N", 0.1667, 0.8333, 0.1898], ["N", 0.0, 0.0, 0.1898], ["N", 0.1667, 0.3333, 0.1898], ["N", 0.3333, 0.6667, 0.1898], ["N", 0.3333, 0.1667, 0.1898], ["N", 0.5, 0.5, 0.1898], ["N", 0.6667, 0.8333, 0.1898], ["N", 0.5, 0.0, 0.1898], ["N", 0.6667, 0.3333, 0.1898], ["N", 0.8333, 0.6667, 0.1898], ["N", 0.8333, 0.1667, 0.1898], ["Ga", 0.0, 0.5, 0.2339], ["Ga", 0.1667, 0.8333, 0.2339], ["Ga", 0.0, 0.0, 0.2339], ["Ga", 0.1667, 0.3333, 0.2339], ["Ga", 0.3333, 0.6667, 0.2339], ["Ga", 0.3333, 0.1667, 0.2339], ["Ga", 0.5, 0.5, 0.2339], ["Ga", 0.6667, 0.8333, 0.2339], ["Ga", 0.5, 0.0, 0.2339], ["Ga", 0.6667, 0.3333, 0.2339], ["Ga", 0.8333, 0.6667, 0.2339], ["Ga", 0.8333, 0.1667, 0.2339], ["N", 0.1667, 0.6667, 0.2483], ["N", 0.3333, 1.0, 0.2483], ["N", 0.1667, 0.1667, 0.2483], ["N", 0.3333, 0.5, 0.2483], ["N", 0.5, 0.8333, 0.2483], ["N", 0.5, 0.3333, 0.2483], ["N", 0.6667, 0.6667, 0.2483], ["N", 0.8333, 1.0, 0.2483], ["N", 0.6667, 0.1667, 0.2483], ["N", 0.8333, 0.5, 0.2483], ["N", 0.0, 0.8333, 0.2483], ["N", 1.0, 0.3333, 0.2483], ["H", 0.3333, 1.0, 0.2713], ["H", 0.1667, 0.1667, 0.2713], ["H", 0.3333, 0.5, 0.2713], ["H", 0.5, 0.8333, 0.2713], ["H", 0.6667, 0.6667, 0.2713], ["H", 0.6667, 0.1667, 0.2713], ["H", 0.8333, 0.5, 0.2713], ["H", 0.0, 0.8333, 0.2713], ["H", 1.0, 0.3333, 0.2713], ["O", 0.8653, 0.5986, 0.7304], ["O", 0.1338, 0.6128, 0.9025], ["Hf", 0.5122, 0.6605, 0.6978], ["O", 0.956, 0.7964, 0.8487], ["Sc", 0.6987, 0.5377, 0.9267], ["O", 0.0021, 0.3948, 0.7339], ["O", 0.2365, 0.9382, 0.841], ["Hf", 0.1159, 0.9719, 0.8738], ["O", 0.3085, 0.158, 0.672], ["O", 0.5457, 0.1401, 0.8488], ["Sc", 0.3824, 0.4572, 0.8702], ["N", 0.587, 0.5635, 0.731], ["O", 0.1104, 0.8489, 0.9063], ["O", 0.1135, 0.8888, 0.7223], ["Sc", 0.4923, 0.2459, 0.8823], ["O", 0.194, 0.354, 0.8438], ["O", 0.5186, 0.9297, 0.7874], ["O", 0.6335, 0.3007, 0.7284], ["N", 0.01, 0.4875, 0.9547], ["Hf", 0.4179, 0.0188, 0.8142], ["Hf", 0.4646, 0.2256, 0.7562], ["O", 0.6444, 0.205, 0.9034], ["O", 0.2152, 0.3488, 0.9027], ["Sc", 0.3062, 0.9687, 0.9324], ["Hf", 0.9148, 0.9574, 0.811], ["O", 0.4124, 0.3009, 0.8445], ["Hf", 0.6123, 0.0342, 0.8785], ["O", 0.6578, 0.8209, 0.959], ["O", 0.0674, 0.0868, 0.8398], ["Hf", 0.6596, 0.1695, 0.6974], ["O", 0.5261, 0.4277, 0.8996], ["O", 0.8497, 0.6714, 0.9575], ["O", 0.8501, 0.6589, 0.6741], ["O", 0.8264, 0.0412, 0.7849], ["Hf", 0.4116, 0.5399, 0.761], ["O", 0.8136, 0.1725, 0.9581], ["O", 0.1712, 0.8187, 0.9608], ["Hf", 0.1542, 0.495, 0.7014], ["O", 0.7578, 0.7275, 0.9053], ["N", 0.1882, 0.3808, 0.783], ["Sc", 0.8433, 0.005, 0.6985], ["O", 0.5826, 0.5686, 0.8408], ["O", 0.6162, 0.7181, 0.7821], ["O", 0.7198, 0.0683, 0.7271], ["Hf", 0.1649, 0.1733, 0.9312], ["O", 0.0437, 0.5815, 0.7917], ["Hf", 0.8166, 0.3184, 0.9333], ["O", 0.1733, 0.3303, 0.959], ["O", 0.3393, 0.6392, 0.6742], ["Sc", 0.1732, 0.1983, 0.6965], ["O", 0.8037, 0.1488, 0.6729], ["Sc", 0.7542, 0.7165, 0.8614], ["Sc", 0.5247, 0.7622, 0.8192], ["Hf", 0.173, 0.5048, 0.8154], ["O", 0.3015, 0.1363, 0.9574], ["O", 0.8595, 0.2927, 0.7836], ["O", 0.732, 0.8495, 0.8358], ["Sc", 0.83, 0.9135, 0.9273], ["O", 0.2924, 0.1191, 0.899], ["O", 0.9794, 0.3816, 0.8388], ["Hf", 0.7639, 0.6836, 0.7575], ["O", 0.6718, 0.931, 0.9073], ["N", 0.7995, 0.126, 0.8537], ["O", 0.151, 0.3439, 0.6729], ["Hf", 0.7713, 0.2545, 0.8249], ["N", 0.4797, 0.7581, 0.7348], ["O", 0.4908, 0.0331, 0.6749], ["O", 0.4121, 0.0118, 0.7382], ["O", 0.4697, 0.8816, 0.845], ["Hf", 0.1824, 0.4904, 0.9304], ["O", 0.1795, 0.6778, 0.724], ["Hf", 0.6598, 0.9149, 0.7569], ["O", 0.7529, 0.4158, 0.8438], ["Sc", 0.0194, 0.6749, 0.9345], ["O", 0.7449, 0.5218, 0.7851], ["O", 0.8475, 0.516, 0.9068], ["O", 0.0071, 0.0317, 0.6731], ["O", 0.3089, 0.4761, 0.7222], ["O", 0.3321, 0.6434, 0.9589], ["Hf", 0.3366, 0.801, 0.7533], ["O", 0.6874, 0.3375, 0.6718], ["Hf", 0.0736, 0.7589, 0.8141], ["O", 0.1799, 0.843, 0.6704], ["Hf", 0.4937, 0.817, 0.9339], ["N", 0.9606, 0.826, 0.7864], ["O", 0.0294, 0.5391, 0.6741], ["Hf", 0.0069, 0.2176, 0.8691], ["N", 0.4096, 0.9007, 0.9027], ["Sc", 0.304, 0.0078, 0.6982], ["O", 0.2387, 0.8576, 0.7863], ["O", 0.3389, 0.6571, 0.787], ["Hf", 0.0278, 0.7079, 0.6987], ["Hf", 0.3078, 0.734, 0.8744], ["O", 0.2928, 0.1671, 0.7309], ["O", 0.4666, 0.9564, 0.9596], ["Hf", 0.5981, 0.4195, 0.8173], ["Sc", 0.1449, 0.9854, 0.7622], ["O", 0.384, 0.6378, 0.9029], ["O", 0.5353, 0.5129, 0.6722], ["N", 0.0077, 0.0626, 0.8983], ["O", 0.6669, 0.8289, 0.6749], ["Sc", 0.6784, 0.4888, 0.699], ["O", 0.3561, 0.611, 0.8439], ["O", 0.0786, 0.1093, 0.7818], ["O", 0.6842, 0.3701, 0.9567], ["O", 0.7896, 0.8607, 0.7342], ["Sc", 0.9629, 0.4991, 0.8726], ["Sc", 0.8967, 0.4688, 0.7617], ["O", 0.0001, 0.0219, 0.9578], ["O", 0.0127, 0.1514, 0.7244], ["O", 0.3173, 0.1107, 0.7903], ["O", 0.4472, 0.3846, 0.7825], ["Sc", 0.2409, 0.2476, 0.8094], ["Hf", 0.9961, 0.2339, 0.7631], ["O", 0.579, 0.2244, 0.7961], ["O", 0.1303, 0.6533, 0.8461], ["O", 0.9652, 0.3404, 0.9]]}, "definitions": "The barrier for holes is the channel's valence edge less the insulator's, and that for electrons is the insulator's conduction edge less the channel's. By our own rule, the glass's valence edge passes over one filled level for every 20 anions, which in oxides usually puts it 0.2 to 0.7 eV under the highest, and with nitrogen can put it further. Its conduction edge passes over up to as many empty levels that are spread over fewer than ten atoms.", "run_times": ["r²SCAN and HSE06 on the channel's crystal (4 atoms): 11 s on 16 vCPUs (Intel Xeon).", "melt, quench and vibrations of the glass with PET-MAD, 6 runs (103 atoms): 2,194 to 2,253 s each on 4 vCPUs (AMD EPYC).", "r²SCAN relaxation of the glass in the DFT code, 6 runs (103 atoms): 205 to 877 s each on 16 vCPUs (AMD EPYC, Intel Xeon).", "levels of the glass in the DFT code, once with HSE06 and twice with dielectric-dependent PBE0, 6 runs (103 atoms): 494 to 737 s each on 16 vCPUs (AMD EPYC, Intel Xeon).", "melt and quench of the insulator on the channel with PET-MAD, 10 runs (285 atoms): 763 to 2,072 s each on 16 vCPUs (AMD EPYC, Intel Xeon).", "r²SCAN relaxation of the stack in the DFT code, 10 runs (375 atoms): 367 to 863 s each on 16 vCPUs (AMD EPYC, Intel Xeon)."]}